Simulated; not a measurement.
{"formula": "Hg2Ge2AsP3", "space_group": "C2", "property": "effective masses", "method": {"name": "r²SCAN without spin–orbit coupling or phonons, as the bare bands' conductivity masses, averaged over each edge's carriers at 300 K", "program": "The DFT code and BoltzTraP2 26.3.1", "known_error": "Our tests don't cover masses that fail their checks, or that are from a gap under 0.1 eV."}, "notes": ["Carrier masses, by BoltzTraP2 on the DFT code's bands in r²SCAN without spin–orbit coupling, whose gap is 0.09 eV. They are averaged over the carriers in all of a band edge's valleys at 300 K, with one relaxation time. The figures in these notes are only a guide, and aren't given as values.", "The remaining notes are on the crystal's structure and ground state.", "The ground state's two gaps alone don't show whether spin–orbit coupling has inverted the bands."], "caution": "Some of these results are doubtful; see the notes after them.", "values": {"electron_mass_mₑ": null, "hole_mass_mₑ": null}, "structure": {"cell": {"a": 12.421, "b": 5.773, "c": 5.803, "beta": 117.37}, "sites": [["Hg", "4c", 0.1303, 0, 0.8684], ["Ge", "4c", 0.1263, 0.4854, 0.38], ["As", "2a", 0, 0.7164, 0], ["P", "2b", 0, 0.2701, 0.5], ["P", "4c", 0.2494, 0.2365, 0.282]], "relaxed_in": "r²SCAN", "starting_structure": "a calculated one from the Open Quantum Materials Database"}, "ground_state": {"method": "r²SCAN", "program": "dft", "energy_above_hull_meV_per_atom": 22, "magnetic_order": "none"}, "notes_on_the_results": {"notes": ["Electrons, whose edge lies at Γ: 0.020 mₑ at 12° from the normal to the bc plane, 0.032 along b and 0.035 at 12° from c, with a harmonic mean of 0.027. Their density-of-states mass, with all bands and valleys, is 0.024 mₑ. At the edge's own wavevector, the next band lies 1.47 eV higher. Among the states within 0.1 eV of the edge, that vertical distance falls to about 1.35 eV.", "Holes, whose edge lies at Γ: 0.080 mₑ at 17° from the normal to the bc plane, 0.33 along b and 0.42 at 17° from c, with a harmonic mean of 0.17. Their density-of-states mass, with all bands and valleys, is 0.24 mₑ. At the edge's own wavevector, the next band lies 0.25 eV lower. Among the states within 0.1 eV of the edge, that vertical distance falls to about 0.16 eV.", "The interpolation failed our checks on a uniform k-mesh of 288 points, so these masses are from one of 784, with any finer points near the band edges.", "With a gap under 0.1 eV the masses are unsure, since a slight error in the levels could close it, or change a light mass greatly.", "A check of the slopes at some points suggests that the interpolation makes the electrons about 12% too heavy.", "A check of the slopes at some points suggests that the interpolation makes the holes about 12% too heavy.", "The remaining notes are on the crystal's structure and ground state.", "In r²SCAN, a gap as narrow as this crystal's is often half the real one, or less."]}, "run_times": {"this_property": ["r²SCAN single point with band energies, 10 runs (8 atoms, 245 k-points): from 11 s (bands at 86 k-points) to 35 s (bands at 644 k-points) on 16 vCPUs (AMD EPYC), summing to 3.0 min.", "BoltzTraP2, band interpolation and Boltzmann transport (8 atoms, 4 bands, 591 irreducible k-points): 8 s on 4 vCPUs (AMD EPYC).", "BoltzTraP2, band interpolation and Boltzmann transport (8 atoms, 4 bands, 1,585 irreducible k-points): 23 s on 32 vCPUs (AMD EPYC).", "Together these used 60 vCPU-minutes."]}}